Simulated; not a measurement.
{"formula": "Sc3RuSi3", "space_group": "C2/m", "property": "orbital make-up of the electronic states", "method": {"name": "r²SCAN, with Löwdin's projections of the states", "program": "our DFT code", "known_error": "In our tests on 61 crystals, our DFT code and VASP agreed within 0.05 eV on a centre and 1 point on a share nine times in ten, but another choice of orbitals often changes a share by 10 to 60% of itself, and typically moves a centre by 0.1 eV, or by 0.3 for an early metal's d and 0.7 for a metal's p."}, "notes": ["Our DFT code projects the states on free atoms' orbitals, made orthogonal by Löwdin's method, and our own script averages over energy, so counts and shares are approximate.", "A shell's centre is the mean energy of the middle 80% of its filled states, over all its element's atoms, and its marks are the means around their 10% and 90% points. Its count includes its share of the bonds, so a formally empty shell has one too.", "Energies are from the Fermi level, and states are counted down to −12 eV, or −17 for Sc 3d and Si 3p. A shell may have gaps between its marks, so its centre is a mean and needn't be a level. Weight in a distant band can pull a mark far out, and the centre too.", "Densities of states are of both spins, and are converged to about 5%, except beside narrow peaks and in dips. Those at the Fermi level are averaged over about 0.1 eV, so beside a steep edge they take in its tail.", "The rest of the states lies in shells that aren't named, such as most elements' outer s, or in no orbital, as between the atoms. Most metals' empty p shells aren't projected on, so their neighbours' counts and shares take in part of that weight.", "The d shell of Sc is wide enough to take in part of the neighbours' states, so its weight in the filled states and at the Fermi level can be too high."], "caution": "The crystal's structure or ground state is in some doubt; see the notes after the results.", "structure": {"cell": {"a": 10, "b": 4.038, "c": 12.901, "beta": 110.47}, "sites": [["Sc", "4i", 0.0194, 0, 0.3744], ["Sc", "4i", 0.1011, 0, 0.9211], ["Sc", "4i", 0.2415, 0, 0.2264], ["Ru", "4i", 0.2536, 0, 0.5888], ["Si", "4i", 0.3686, 0, 0.4552], ["Si", "4i", 0.3834, 0, 0.926], ["Si", "4i", 0.4571, 0, 0.7644]], "relaxed_in": "r²SCAN", "starting_structure": "a calculated one from the Alexandria database"}, "values": {"filled_shells": {"Sc 3d": {"electrons_per_atom": 1.9, "centre_eV": -1.82, "lower_mark_eV": -5.8, "upper_mark_eV": -0.2}, "Ru 4d": {"electrons_per_atom": 7.6, "centre_eV": -2.7, "lower_mark_eV": -5.1, "upper_mark_eV": -0.9}, "Si 3p": {"electrons_per_atom": 3.1, "centre_eV": -3.18, "lower_mark_eV": -6.2, "upper_mark_eV": -1.1}}, "states_at_the_fermi_level_per_eV_per_atom": 0.42, "mean_states_per_eV_per_atom_in_ranges_from_the_fermi_level": {"−1.5 to 0 eV": 0.61, "−0.3 to 0 eV": 0.71, "0 to 0.3 eV": 0.39, "0 to 1.5 eV": 0.52}, "shares_at_the_fermi_level_percent": {"Sc 3d": 62, "Si 3p": 16, "Ru 4d": 13, "the rest": 9}, "states_at_the_fermi_level_per_eV_per_atom_of_its_element": {"Sc 3d": 0.61, "Ru 4d": 0.38, "Si 3p": 0.16}}, "ground_state": {"method": "r²SCAN", "program": "our DFT code", "energy_above_hull_meV_per_atom": 9, "magnetic_order": "none"}, "notes_on_the_results": {"notes": ["Within 1.5 eV of the Fermi level the density of states, per eV and atom and averaged over about 0.1 eV, is highest (0.81) at −0.20 eV. Within 1.5 eV of the Fermi level it is lowest (0.35) at +0.10 eV.", "The remaining notes are on the crystal's structure and ground state.", "The crystal lies 9 meV per atom above another structure of this formula, one from the Materials Project in space group Pnma."]}, "run_times": {"this_property": ["Our DFT code, r²SCAN single point with density of states (14 atoms, 10×10×10 k-mesh, 18×18×18 k-mesh for the density of states): 5.4 min on 16 vCPUs (AMD EPYC)."]}}